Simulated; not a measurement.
{"formula": "TiPt5", "space_group": "Cmmm", "property": "orbital make-up of the electronic states", "method": {"name": "r²SCAN, with Löwdin's projections of the states", "program": "our DFT code", "known_error": "In our tests on 61 crystals, our DFT code and VASP agreed within 0.05 eV on a centre and 1 point on a share nine times in ten, but another choice of orbitals often changes a share by 10 to 60% of itself, and typically moves a centre by 0.1 eV, or by 0.3 for an early metal's d and 0.7 for a metal's p."}, "notes": ["Our DFT code projects the states on free atoms' orbitals, made orthogonal by Löwdin's method, and our own script averages over energy, so counts and shares are approximate.", "A shell's centre is the mean energy of the middle 80% of its filled states, over all its element's atoms, and its marks are the means around their 10% and 90% points. Its count includes its share of the bonds, so a formally empty shell has one too.", "Energies are from the Fermi level, and states are counted down to −12 eV, or −17 for Ti 3d. A shell may have gaps between its marks, so its centre is a mean and needn't be a level. Weight in a distant band can pull a mark far out, and the centre too.", "Densities of states are of both spins, and are converged to about 5%, except beside narrow peaks and in dips. Those at the Fermi level are averaged over about 0.1 eV, so beside a steep edge they take in its tail.", "The rest of the states lies in shells that aren't named, such as most elements' outer s, or in no orbital, as between the atoms. Most metals' empty p shells aren't projected on, so their neighbours' counts and shares take in part of that weight.", "These states are calculated without spin–orbit coupling, which would split Pt 5d."], "structure": {"cell": {"a": 3.878, "b": 11.821, "c": 3.964}, "sites": [["Ti", "2a", 0, 0, 0], ["Pt", "2c", 0.5, 0, 0.5], ["Pt", "4i", 0, 0.3415, 0], ["Pt", "4j", 0, 0.165, 0.5]], "relaxed_in": "r²SCAN", "starting_structure": "a calculated one from the Alexandria database"}, "values": {"filled_shells": {"Ti 3d": {"electrons_per_atom": 2.7, "centre_eV": -3.2, "lower_mark_eV": -6.2, "upper_mark_eV": -0.9}, "Pt 5d": {"electrons_per_atom": 8.9, "centre_eV": -3.69, "lower_mark_eV": -6.2, "upper_mark_eV": -1.1}}, "states_at_the_fermi_level_per_eV_per_atom": 0.79, "mean_states_per_eV_per_atom_in_ranges_from_the_fermi_level": {"−1.5 to 0 eV": 0.83, "−0.3 to 0 eV": 0.87, "0 to 0.3 eV": 0.69, "0 to 1.5 eV": 0.8}, "shares_at_the_fermi_level_percent": {"Pt 5d": 79, "Ti 3d": 10, "the rest": 11}, "states_at_the_fermi_level_per_eV_per_atom_of_its_element": {"Ti 3d": 0.48, "Pt 5d": 0.75}}, "ground_state": {"method": "r²SCAN", "program": "our DFT code", "energy_above_hull_meV_per_atom": 0, "magnetic_order": "none"}, "notes_on_the_results": {"notes": ["Within 1.5 eV of the Fermi level the density of states, per eV and atom and averaged over about 0.1 eV, is highest (1.56) at the upper end of that range. Within 1.5 eV of the Fermi level it is lowest (0.40) at +0.65 eV."]}, "run_times": {"this_property": ["Our DFT code, r²SCAN single point with density of states (6 atoms, 900 k-points, 5,508-point k-mesh for the density of states): 24 s on 16 vCPUs (AMD EPYC)."]}}